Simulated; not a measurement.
{"formula": "NaBiSnS3", "space_group": "P2_1/m", "property": "relaxed structure and formation energy", "method": {"name": "r²SCAN+rVV10", "program": "dft", "known_error": "On layered crystals in our tests, it missed measured formation enthalpies by 0.08 eV per atom and volumes by 1.9% on average. Its competing phases and elements may have used any of our builds. Put on one zero, their energies agreed within 0.13 meV per atom in nine of ten, but about one magnetic run in fifty ended in another state."}, "notes": ["A learned potential took the relaxation's first steps, and DFT finished it. No distortion of lower symmetry was looked for, except any that an order of spins or orbitals brings, so the crystal may be unstable against one.", "The values with spin–orbit coupling rest on a further run, with no atom moved. All the others leave it out. In our tests on four compounds of Pb, formation energies lay 0.12 eV per atom below measured enthalpies on average without the coupling, and 0.03 below with it.", "The hull is built from a list of measured and predicted phases of these elements, in the same method. Most of those were relaxed by a learned potential and then loosely by DFT, which in a few left the potential's cell as it was.", "Without spin–orbit coupling, which lowers free atoms of Tl, Pb, Bi and Po, the cohesive energy is too high.", "A label such as S1 counts that element's sites, in the structure's order.", "Our list of phases has no other structure of this formula, so none was compared.", "Without spin–orbit coupling, the gap in r²SCAN+rVV10 of a compound of Pb, Bi or Po can be far wider than the real one, as it is in PbTe and Bi₂Te₃.", "With spin–orbit coupling a gap in r²SCAN+rVV10 is usually too narrow, so it needn't be nearer the real one than the gap without."], "structure": {"cell": {"a": 6.852, "b": 3.938, "c": 11.501, "beta": 104.08}, "sites": [["Na", "2e", 0.0636, 0.25, 0.1662], ["Bi", "2e", 0.5544, 0.25, 0.15], ["Sn", "2e", 0.3168, 0.25, 0.5465], ["S", "2e", 0.2309, 0.25, 0.9476], ["S", "2e", 0.6275, 0.25, 0.7402], ["S", "2e", 0.8591, 0.25, 0.367]], "relaxed_in": "r²SCAN+rVV10", "before_relaxation": {"source": "a calculated one from the Alexandria database", "space_group": "P2_1/m", "cell": {"a": 7.005, "b": 3.984, "c": 11.777, "beta": 104.98}, "sites": [["Na", "2e", 0.065, 0.25, 0.1662], ["Bi", "2e", 0.5562, 0.25, 0.1487], ["Sn", "2e", 0.3175, 0.25, 0.5521], ["S", "2e", 0.2349, 0.25, 0.9462], ["S", "2e", 0.6236, 0.25, 0.7448], ["S", "2e", 0.8577, 0.25, 0.365]]}}, "values": {"formation_energy_eV_per_atom": -0.714, "energy_above_hull_meV_per_atom": 55, "cohesive_energy_eV_per_atom": 3.44, "band_gap_eV": 1.56, "gap_is_direct": false, "least_direct_gap_eV": 1.71, "density_g_per_cm3": 4.93, "volume_Å3_per_atom": 25.09, "magnetic_order": "none", "formation_energy_with_spin_orbit_eV_per_atom": -0.654, "band_gap_with_spin_orbit_eV": 1.17, "least_direct_gap_with_spin_orbit_eV": 1.28, "dimensions_of_bonding": 2, "is_polar": false, "nearest_neighbours_Å": {"Sn–S": 2.63, "Bi–S": 2.79, "Na–S": 2.89}, "neighbours": {"Na": "6 S at 2.89 to 3.01 Å [NaS₆ octahedron, angles 85 to 99°]", "Bi": "6 S at 2.79 to 2.85 Å [BiS₆ octahedron, angles 85 to 93°]", "Sn": "4 S (2 at 2.63, 1 at 2.68 and 1 at 3.31 Å) [SnS₃ trigonal pyramid; 2 more S at 3.94 Å]", "S1": "3 Bi (1 at 2.80 and 2 at 2.85 Å) and 3 Na (2 at 2.89 and 1 at 3.01 Å)", "S2": "1 Sn at 2.68 Å, 2 Bi at 2.79 Å and 2 Na at 2.90 Å", "S3": "3 Sn (2 at 2.63 and 1 at 3.31 Å), 1 Bi at 2.84 Å and 1 Na at 2.98 Å"}, "shortest_distances_of_other_pairs_Å": {"Na–Bi": 3.41, "Sn–Sn": 3.55, "Bi–Bi": 3.88, "Bi–Sn": 3.92, "Na–Na": 3.94}, "lowest_mixture_of_other_formulas": [{"formula": "NaBiS2", "space_group": "R-3m", "share_of_atoms": 0.667, "formation_energy_eV_per_atom": -0.894, "structure_is_from": "the Materials Project"}, {"formula": "SnS", "space_group": "Pnma", "share_of_atoms": 0.333, "formation_energy_eV_per_atom": -0.522, "structure_is_from": "the Materials Project"}], "energy_above_that_mixture_meV_per_atom": 55}, "notes_on_the_results": {"notes": ["Through its 6 S, Na shares faces with 2 Bi, edges with 4 Na, and corners with 8 Bi and 5 Sn. Through its 6 S, Bi shares faces with 2 Na, edges with 4 Bi and 2 Sn, and corners with 8 Na and 1 Sn. Through its 4 S, Sn shares edges with 2 Bi and 2 Sn, and corners with 5 Na, 1 Bi and 2 Sn (Sn–S–Sn 97°).", "The strongest bonds, judged by their lengths, form layers, and the shortest contact between those is Sn–S at 3.31 Å.", "The formation energy is relative to bcc Na, rhombohedral Bi, grey Sn and orthorhombic S₈.", "No moments survive from a start with parallel spins.", "The band gap is indirect, from a point near k = (0.17, 0.03, 0.06) to the zone-boundary point k = (0, 0, 0.5). At their nearest, the two edges' k-points lie 0.27 Å⁻¹ apart. The least direct gap lies at a point near k = (0.2, 0, 0.17). Here k is in the reciprocal axes of the conventional cell."]}, "run_times": {"relaxation_and_ground_state": ["The learned potential PET-MAD, first guess at the structure, which DFT may not use (12 atoms): 13 s on 4 vCPUs (AMD EPYC).", "r²SCAN+rVV10 single point, 2 runs (12 atoms): 11 s (24 k-points) and 20 s (36 k-points, spin-polarised) on 4 vCPUs (Intel Xeon).", "r²SCAN+rVV10 relaxation, 2 runs (12 atoms): 7 s (36 k-points, 9 steps) and 11 s (144 k-points, 2 steps) on 16 vCPUs.", "r²SCAN+rVV10 single point with band energies, 2 runs (12 atoms, 36 k-points): 4 s (bands at 38 k-points) and 8 s (bands at 94 k-points) on 16 vCPUs (AMD EPYC).", "r²SCAN+rVV10 single point with band energies (12 atoms, 36 k-points, bands at 11 k-points): 17 s on 4 vCPUs (Intel Xeon).", "r²SCAN+rVV10+SOC single point with band energies, 2 runs (12 atoms, 24 k-points): 14 s (bands at 15 k-points) and 14 s (with a search for the band edges over many further k-points) on 16 vCPUs.", "Together these used 20 vCPU-minutes."]}}